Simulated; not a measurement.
{"material": "amorphous HfAl₂O₅", "defect": "S in place of Al", "method": "These results are calculated by density functional theory, in the hybrid HSE06 unless a key names another functional. The film is modelled by 6 periodic cells, with no surface, which were chosen from 8 for a low energy and a wide gap. First the learned potential PET-MAD-S 1.6 quenched them from the melt at about 70 K/ps, with springs to keep hot anions from pairing. r²SCAN then aged each by keeping whichever of over 100 local disturbances lowered it, and r²SCAN+rVV10 relaxed it to zero stress. Plain r²SCAN then relaxed its atoms once more. Each site is a random Al atom of a cell. The film only relaxes about the defect, and isn't melted or annealed with it, so an impurity that was there during growth may be bonded otherwise. Our plane-wave PAW DFT code relaxed each charge at fixed volume and spin, first in r²SCAN (500 eV) from distorted starts and from the neighbouring charges' structures, and then in HSE06 (450 eV) from the best of those, at the k-point (¼, ¼, ¼), with Γ too for the band edges. Spin–orbit coupling and zero-point motion are left out. Charged cells have Kumagai and Oba's correction, and vertical levels that of Gake et al., both in our own code, with the film's dielectric constants from perturbation theory in r²SCAN, at Γ in one to three of its cells.", "known_error": "In our tests, mostly on vacancies, H and main-group guests in oxides and nitrides, a site's thermodynamic level in HSE06 moved by 0.05 eV in VASP at the same structures (root mean square), by 0.2 in a cell four times as large, and by 0.2 with 60% more starts, which moved a mean of six sites by 0.1. Most hardly moved, and a few by 1 eV or more. Those starts moved HSE06's vertical levels by 0.4 eV, and formation energies in both HSE06 and r²SCAN by 0.2, apart from two sites in Si₃N₄. Where we compared them, HSE06's gaps of such cells lay from about 1.5 eV under measured ones (SiO₂ and AlN) to about 1 over (Nb₂O₅), so whether a level near an edge is in a real film's gap isn't settled.", "check_against_measurements": "In HSE06, eleven vertical levels in amorphous oxides were 0.9 eV from measured absorption, photoemission and detrapping energies (root mean square), which misses our bar of 0.6, though an absorption also has the attraction that these leave out. The error in a change was 1.2 eV, against 2.1 for predicting none. HSE06's thermodynamic levels in two silicate glasses failed against redox potentials in melts: under 80% of pairs were in order, and changes were worse than predicting none. A melt compensates each charge and these cells don't, and the errors follow the defect's charge, by about 1 eV for each unit.", "definitions": "A level is the Fermi level at which two relaxed charges are equal in energy, whatever barrier lies between them. A vertical level keeps the atoms of its first charge, and has no attraction between electron and hole. Each method's edges are its own highest filled and lowest empty levels of the same cell with nothing added. They can be tail states, and they and the film's own traps can lie on the miscoordinated atoms that a fast quench leaves. U is the level at which a charge gains an electron less that at which it loses one. It is given only at sites where every carrier is on or beside the defect, and the spin on the S changes in both steps with no bond between anions made or broken, so its mean needn't be the difference of the mean levels. A carrier counts as spread if under about half of it lies in a sphere of 15 atoms' volume. So small a cell can't hold a shallow, hydrogen-like state. A state with no unpaired electron is spin-restricted. Each method has its own state of each charge, which is the lowest that it found, except that one with a spread carrier has to be 0.7 eV lower to count, and one with a carrier trapped elsewhere 0.5 eV. Charges that weren't tried can be lower, as the film itself can trap further carriers. A bond is any contact within 0.45 Å of the covalent radii's sum that no third atom bridges at over 80°. Formation energies have the Fermi level at the method's own valence edge, and exchange atoms with orthorhombic S₈ and fcc Al. They leave out what the glass itself gained, where undoing the defect shows a gain. If the S held all the change, its formal valence would be the charge plus 3. An atom's spin or share is that in its Voronoi cell.", "charges_tried": ["+3", "+2", "+1", "0"], "site": "3 of 6", "place_angstrom": [3.35, 7.82, 2.44], "bonds_of_the_Al_that_was_there_in_r2scan": "O at 1.78, O at 1.80, O at 1.84, O at 1.85, O at 1.92 Å", "the_host_cells_atoms_by_number_of_bonds_in_r2scan": {"Al": {"4": 9, "5": 15, "6": 4}, "Hf": {"6": 4, "7": 8, "8": 2}, "O": {"2": 1, "3": 47, "4": 22}}, "structure_before_relaxing_made_from_the_r2scan_host": {"lattice_angstrom": [[10.481, 0.263, -0.038], [0.264, 10.59, -0.136], [-0.039, -0.135, 10.837]], "positions_angstrom": {"Al1": [2.54, 3.18, 4.39], "Al2": [7.61, 3.88, 3.61], "Al3": [4.09, 4.8, 6.17], "Al4": [2.14, 8.14, 10.09], "Al5": [4.67, 5.15, 3.28], "Al6": [9.76, 1.92, 10.57], "Al7": [1.59, 0.49, 8.94], "Al8": [3.72, 10.26, 3.5], "Al9": [9.7, 6.68, 6.04], "Al10": [6.31, 9.16, 2.06], "Al11": [3.95, 3.42, 10.56], "Al12": [9.69, 4.06, 1.84], "Al13": [10.24, 7.91, 8.89], "Al14": [7.59, 6.3, 1.47], "Al15": [4.96, 1.39, 8.42], "Al16": [0.6, 8.87, 3.81], "Al17": [2.54, 2.82, 7.79], "Al18": [7.03, 5.8, 5.54], "Al19": [2.71, 5.88, 8.88], "Al20": [9.65, 8.5, 0.91], "Al21": [8.26, 8.24, 3.76], "Al22": [1.1, 8.61, 6.72], "Al23": [0.82, 0.79, 4.53], "Al24": [1.73, 5.48, 1.15], "Al25": [1.81, 6.0, 4.28], "Al26": [3.59, 10.35, 6.35], "Al27": [10.05, 3.88, 5.13], "Hf28": [7.59, 8.49, 7.12], "Hf29": [4.67, 6.72, 10.85], "Hf30": [1.92, 1.95, 1.38], "Hf31": [9.55, 1.03, 7.12], "Hf32": [7.17, 3.52, 10.49], "Hf33": [4.58, 7.74, 7.24], "Hf34": [7.5, 0.05, 9.79], "Hf35": [8.48, 0.85, 2.29], "Hf36": [7.74, 6.49, 9.3], "Hf37": [5.11, 1.92, 2.23], "Hf38": [4.42, 10.18, 0.06], "Hf39": [10.28, 4.29, 8.42], "Hf40": [7.05, 3.12, 7.06], "Hf41": [6.4, 0.3, 5.38], "O42": [5.92, 7.19, 5.9], "O43": [7.96, 4.56, 1.71], "O44": [9.86, 8.2, 7.03], "O45": [2.31, 8.97, 3.36], "O46": [3.54, 5.99, 7.27], "O47": [9.78, 6.16, 9.02], "O48": [5.51, 3.45, 0.78], "O49": [1.46, 7.47, 8.39], "O50": [1.8, 4.37, 8.51], "O51": [10.19, 2.38, 1.48], "O52": [0.83, 7.2, 5.14], "O53": [5.82, 8.59, 0.39], "O54": [3.98, 3.45, 3.28], "O55": [5.61, 10.54, 9.31], "O56": [8.08, 6.46, 7.06], "O57": [5.83, 0.27, 1.38], "O58": [9.23, 0.88, 9.25], "O59": [10.29, 5.06, 6.48], "O60": [0.83, 10.07, 7.77], "O61": [8.57, 6.69, 4.64], "O62": [2.51, 3.87, 0.84], "O63": [0.13, 5.12, 1.5], "O64": [9.0, 2.91, 7.6], "O65": [8.76, 10.03, 0.68], "O66": [7.3, 4.57, 8.74], "O67": [1.02, 1.2, 10.51], "O68": [7.99, 1.82, 0.42], "O69": [9.35, 3.62, 10.21], "O70": [10.23, 0.31, 3.19], "O71": [5.78, 4.56, 6.37], "O72": [2.15, 6.3, 10.61], "O73": [7.14, 7.6, 2.54], "O74": [0.38, 8.28, 10.57], "O75": [5.58, 1.7, 6.75], "O76": [7.02, 2.29, 3.01], "O77": [7.91, 10.47, 7.52], "O78": [7.94, 1.5, 5.73], "O79": [4.77, 8.89, 3.0], "O80": [2.9, 8.75, 6.54], "O81": [3.98, 2.82, 8.86], "O82": [4.47, 6.33, 1.99], "O83": [0.94, 2.09, 8.15], "O84": [2.09, 6.49, 2.61], "O85": [7.81, 9.14, 5.25], "O86": [3.59, 5.64, 4.64], "O87": [0.47, 9.8, 5.34], "O88": [3.74, 1.65, 11.16], "O89": [6.23, 7.64, 8.49], "O90": [0.09, 1.95, 5.62], "O91": [8.02, 4.15, 5.43], "O92": [2.73, 9.84, 9.73], "O93": [4.16, 5.06, 9.86], "O94": [9.83, 8.37, 2.75], "O95": [8.5, 8.55, 9.11], "O96": [3.12, 0.86, 7.83], "O97": [5.28, 9.72, 6.41], "O98": [4.96, 0.77, 4.01], "O99": [6.61, 2.11, 9.07], "O100": [3.21, 0.46, 2.07], "O101": [6.57, 5.88, 0.04], "O102": [3.09, 3.32, 6.12], "O103": [1.64, 2.03, 3.42], "O104": [3.3, 8.44, 0.77], "O105": [1.22, 4.37, 4.44], "O106": [2.6, 0.41, 5.05], "O107": [7.59, 10.04, 3.11], "O108": [8.67, 7.14, 0.4], "O109": [3.78, 7.56, 9.22], "O110": [6.33, 5.11, 3.8], "O111": [9.38, 3.67, 3.52], "S112": [3.35, 7.82, 2.44]}}, "gap_in_hse06_ev": 5.73, "gap_in_r2scan_ev": 4.53, "levels": [{"charges": "+3/+2", "above_valence_edge_in_hse06_ev": 4.68, "below_conduction_edge_in_hse06_ev": 1.05, "above_valence_edge_in_r2scan_ev": 3.51}, {"charges": "+2/+1", "above_valence_edge_in_hse06_ev": 0.45, "below_conduction_edge_in_hse06_ev": 5.28, "above_valence_edge_in_r2scan_ev": -0.24}, {"charges": "+1/0", "above_valence_edge_in_hse06_ev": 3.76, "below_conduction_edge_in_hse06_ev": 1.97, "above_valence_edge_in_r2scan_ev": 2.8}, {"charges": "+3/+1", "above_valence_edge_in_hse06_ev": 2.57, "below_conduction_edge_in_hse06_ev": 3.16, "above_valence_edge_in_r2scan_ev": 1.63}], "vertical_levels": [{"from_charge": "+2", "to_charge": "+3", "above_valence_edge_in_hse06_ev": -0.48, "below_conduction_edge_in_hse06_ev": 6.21, "notes_on_hse06": ["Here it lies within the valence band."]}, {"from_charge": "+2", "to_charge": "+1", "above_valence_edge_in_hse06_ev": 3.52, "below_conduction_edge_in_hse06_ev": 2.21}, {"from_charge": "0", "to_charge": "+1", "above_valence_edge_in_hse06_ev": 0.5, "below_conduction_edge_in_hse06_ev": 5.23}], "u_by_charge_in_hse06_ev": {"+2": -4.23, "+1": 3.3}, "states_in_hse06": [{"charge": "+3", "unpaired_electrons": 0, "lowest_of_the_charges_tried_at_fermi_levels": "below 2.57 eV", "formation_energy_in_r2scan_ev": 2.13, "correction_included_in_hse06_ev": 0.92, "bonds_of_the_added_S": "O at 1.44, O at 1.46, O at 1.47, O at 1.48 Å", "unpaired_electrons_tried_in_either_method": [0], "starts": {"HSE06": 1, "r²SCAN": 12}, "largest_force_ev_per_angstrom": 0.027, "relaxed_positions_of_atoms_that_moved_over_0.15_angstrom": {"Al2": [7.68, 4.32, 3.63], "Al3": [3.9, 4.75, 6.19], "Al4": [2.04, 8.1, 9.98], "Al5": [4.58, 4.96, 3.18], "Al6": [9.8, 2.14, 10.87], "Al7": [1.6, 0.52, 9.21], "Al8": [3.63, 11.06, 3.52], "Al10": [6.92, 9.56, 1.5], "Al11": [4.0, 3.36, 10.29], "Al12": [10.34, 4.45, 2.63], "Al14": [7.73, 6.46, 1.53], "Al16": [0.32, 8.83, 3.94], "Al18": [6.86, 5.87, 5.58], "Al21": [8.17, 8.08, 3.76], "Al22": [1.14, 8.66, 6.89], "Al23": [0.86, 0.69, 4.72], "Al24": [2.28, 5.42, 1.05], "Al25": [1.65, 5.92, 3.94], "Al27": [9.51, 3.46, 5.59], "Hf30": [2.08, 2.02, 1.26], "Hf31": [9.59, 0.96, 7.33], "Hf35": [8.56, 1.49, 3.07], "Hf37": [5.45, 1.87, 2.23], "Hf38": [4.52, 10.3, -0.19], "Hf40": [6.86, 3.37, 7.24], "O42": [5.94, 7.34, 5.93], "O43": [8.6, 5.15, 2.29], "O45": [1.81, 9.22, 2.89], "O48": [5.44, 3.26, 0.61], "O51": [10.7, 3.13, 1.52], "O52": [0.61, 7.08, 4.81], "O53": [5.68, 8.69, 0.46], "O54": [3.96, 3.28, 3.0], "O55": [5.65, 10.43, 9.02], "O57": [6.01, 0.54, 0.75], "O58": [9.14, 1.05, 9.41], "O59": [10.24, 4.93, 6.4], "O60": [0.83, 10.08, 7.98], "O61": [8.42, 6.59, 4.65], "O62": [2.55, 3.8, 0.48], "O63": [1.01, 5.66, 2.22], "O64": [8.91, 2.95, 7.36], "O65": [8.42, 9.82, 0.57], "O66": [7.14, 4.58, 8.86], "O67": [0.84, 0.97, 10.81], "O68": [8.29, 2.09, 0.93], "O70": [10.18, 0.4, 3.42], "O71": [5.61, 4.7, 6.37], "O73": [7.12, 7.9, 2.39], "O75": [5.79, 1.74, 6.76], "O76": [6.9, 2.88, 3.03], "O77": [8.06, 10.5, 7.37], "O78": [8.1, 1.44, 5.13], "O79": [4.16, 9.23, 3.32], "O80": [2.92, 8.75, 6.7], "O81": [4.2, 2.99, 8.52], "O82": [3.97, 5.74, 1.71], "O83": [0.95, 2.07, 8.39], "O84": [2.94, 7.23, 3.48], "O85": [7.8, 9.18, 5.05], "O86": [3.36, 5.15, 4.51], "O87": [0.51, 9.69, 5.48], "O88": [3.42, 1.54, 10.45], "O90": [0.16, 1.81, 5.84], "O91": [7.79, 4.21, 5.48], "O92": [2.66, 9.74, 9.9], "O94": [9.63, 8.48, 2.72], "O98": [4.92, 1.09, 4.14], "O100": [3.6, 0.64, 1.87], "O101": [6.62, 5.84, 0.27], "O102": [2.96, 3.22, 6.07], "O103": [1.97, 1.74, 3.48], "O104": [3.27, 8.28, 1.3], "O105": [1.08, 4.21, 4.08], "O106": [2.54, 0.22, 5.17], "O107": [7.24, 10.74, 2.9], "O109": [3.82, 7.61, 9.36], "O110": [6.19, 5.38, 3.74], "O111": [9.31, 3.37, 3.77], "S112": [3.07, 8.46, 2.74]}}, {"charge": "+2", "unpaired_electrons": 1, "carriers": "on or beside the defect", "formation_energy_in_r2scan_ev": 5.64, "correction_included_in_hse06_ev": 0.56, "bonds_of_the_added_S": "O at 1.51, O at 1.52, O at 1.55, O at 1.91 Å", "atoms_with_most_spin": [{"atom": "O84", "spin": 0.38, "from_the_added_atom_angstrom": 1.9, "bonds": "Al at 1.80, Al at 1.89, S at 1.91 Å"}, {"atom": "S112", "spin": 0.33}, {"atom": "O79", "spin": 0.15, "from_the_added_atom_angstrom": 1.6, "bonds": "S at 1.55, Al at 1.81 Å"}], "other_minima": [{"uncorrected_energy_over_this_in_hse06_ev": 0.09, "unpaired_electrons": 1, "carriers": "some trapped elsewhere in the film"}], "unpaired_electrons_tried_in_either_method": [1], "starts": {"HSE06": 2, "r²SCAN": 26}, "largest_force_ev_per_angstrom": 0.04, "relaxed_positions_of_atoms_that_moved_over_0.15_angstrom": {"Al8": [3.85, 10.57, 3.58], "Al10": [6.87, 9.31, 1.6], "Al16": [0.39, 8.86, 3.88], "Al24": [2.03, 5.47, 1.22], "O45": [2.06, 9.07, 3.17], "O57": [5.92, 0.34, 1.27], "O63": [0.43, 5.02, 1.59], "O65": [8.5, 9.84, 0.75], "O79": [4.37, 8.85, 3.3], "O82": [4.08, 5.81, 1.78], "O84": [1.88, 6.68, 2.66], "O92": [2.68, 9.78, 9.9], "O104": [3.25, 8.37, 1.21], "S112": [3.14, 8.12, 2.69]}}, {"charge": "+1", "unpaired_electrons": 0, "carriers": "on or beside the defect", "lowest_of_the_charges_tried_at_fermi_levels": "above 2.57 eV and below 3.76 eV", "formation_energy_in_r2scan_ev": 5.4, "correction_included_in_hse06_ev": 0.23, "bonds_of_the_added_S": "O at 1.51, O at 1.54, O at 1.56 Å", "unpaired_electrons_tried_in_either_method": [0, 2], "starts": {"HSE06": 1, "r²SCAN": 38}, "largest_force_ev_per_angstrom": 0.019, "relaxed_positions_of_atoms_that_moved_over_0.15_angstrom": {"Al8": [3.59, 11.04, 3.44], "Al10": [6.93, 9.32, 1.52], "Al11": [4.22, 3.33, 10.23], "Al12": [9.75, 4.3, 1.67], "Al13": [10.14, 7.74, 9.41], "Al14": [7.7, 6.14, 1.61], "Al16": [0.43, 8.89, 4.07], "Al19": [2.98, 5.74, 8.96], "Al20": [10.55, 7.49, 1.66], "Al21": [8.11, 8.28, 3.75], "Al22": [1.02, 8.66, 7.03], "Al24": [2.34, 5.26, 1.2], "Hf28": [7.79, 8.58, 7.17], "Hf30": [1.79, 2.26, 1.39], "Hf36": [7.58, 6.34, 9.01], "Hf37": [5.3, 2.04, 2.2], "Hf38": [4.53, 10.3, -0.11], "O42": [5.69, 6.99, 5.71], "O43": [7.88, 4.34, 1.61], "O45": [1.95, 9.12, 3.02], "O47": [9.62, 6.06, 9.19], "O48": [5.61, 3.36, 0.64], "O49": [1.21, 7.64, 8.61], "O51": [10.13, 2.27, 1.58], "O55": [5.77, 10.31, 9.12], "O57": [5.87, 0.38, 1.25], "O60": [0.87, 10.18, 7.9], "O62": [2.98, 3.67, 0.55], "O63": [1.01, 4.13, 1.62], "O65": [8.44, 9.95, 0.71], "O66": [7.17, 4.44, 8.69], "O67": [1.1, 1.36, 10.53], "O69": [9.48, 3.67, 10.33], "O70": [10.17, 0.32, 3.39], "O71": [5.77, 4.45, 6.18], "O72": [2.32, 6.2, 10.63], "O73": [7.2, 7.67, 2.32], "O74": [0.43, 7.92, 11.02], "O75": [5.58, 1.55, 6.81], "O76": [7.17, 2.23, 3.05], "O77": [8.13, 10.46, 7.59], "O79": [4.28, 9.34, 3.15], "O80": [2.8, 8.7, 6.69], "O81": [4.18, 3.05, 8.45], "O82": [4.1, 5.82, 1.78], "O84": [1.53, 6.45, 2.43], "O85": [7.66, 9.11, 5.27], "O87": [0.42, 9.86, 5.55], "O88": [4.06, 1.47, 10.25], "O89": [6.25, 7.67, 8.3], "O92": [2.63, 9.78, 9.95], "O93": [4.47, 5.09, 9.81], "O94": [9.76, 8.39, 2.97], "O95": [8.5, 8.38, 9.25], "O97": [5.17, 9.67, 6.28], "O98": [4.93, 1.05, 4.02], "O100": [3.42, 0.93, 1.81], "O101": [6.8, 6.11, 0.07], "O103": [1.88, 1.86, 3.51], "O104": [3.31, 8.42, 1.16], "O106": [2.49, 0.29, 5.12], "O108": [9.44, 6.17, 1.38], "O110": [6.38, 5.14, 3.58], "O111": [9.44, 4.01, 3.41], "S112": [3.24, 8.33, 2.72]}}, {"charge": "0", "unpaired_electrons": 1, "carriers": "on or beside the defect", "lowest_of_the_charges_tried_at_fermi_levels": "above 3.76 eV", "formation_energy_in_r2scan_ev": 8.2, "bonds_of_the_added_S": "O at 1.51, O at 1.55 Å", "atoms_with_most_spin": [{"atom": "S112", "spin": 0.6}, {"atom": "O79", "spin": 0.15, "from_the_added_atom_angstrom": 1.5, "bonds": "S at 1.51, Al at 1.87 Å"}, {"atom": "O45", "spin": 0.11, "from_the_added_atom_angstrom": 1.5, "bonds": "S at 1.55, Al at 1.84 Å"}], "other_minima": [{"uncorrected_energy_over_this_in_hse06_ev": 0.33, "unpaired_electrons": 1}], "unpaired_electrons_tried_in_either_method": [1], "starts": {"HSE06": 2, "r²SCAN": 38}, "largest_force_ev_per_angstrom": 0.013, "relaxed_positions_of_atoms_that_moved_over_0.15_angstrom": {"Al7": [1.66, 0.59, 9.04], "Al8": [3.59, 11.05, 3.48], "Al10": [6.99, 9.32, 1.5], "Al11": [4.23, 3.34, 10.26], "Al12": [9.78, 4.3, 1.71], "Al13": [10.16, 7.76, 9.5], "Al14": [7.74, 6.16, 1.59], "Al15": [4.89, 1.35, 8.59], "Al16": [0.4, 8.89, 4.12], "Al19": [3.0, 5.74, 8.96], "Al20": [10.59, 7.5, 1.71], "Al21": [8.09, 8.28, 3.76], "Al22": [1.0, 8.68, 7.09], "Al23": [0.76, 0.8, 4.66], "Al24": [2.36, 5.29, 1.2], "Hf28": [7.8, 8.61, 7.2], "Hf29": [4.68, 6.82, 10.99], "Hf30": [1.82, 2.26, 1.4], "Hf36": [7.57, 6.38, 9.02], "Hf37": [5.3, 2.0, 2.17], "Hf38": [4.5, 10.21, -0.07], "O42": [5.62, 6.93, 5.7], "O43": [7.9, 4.36, 1.65], "O45": [1.96, 9.08, 3.15], "O47": [9.62, 6.08, 9.21], "O48": [5.62, 3.38, 0.68], "O49": [1.19, 7.72, 8.67], "O51": [10.14, 2.29, 1.59], "O53": [5.91, 8.62, 0.27], "O55": [5.77, 10.33, 9.13], "O57": [5.88, 0.35, 1.25], "O60": [0.85, 10.25, 7.88], "O61": [8.42, 6.7, 4.59], "O62": [2.97, 3.69, 0.56], "O63": [1.04, 4.14, 1.67], "O65": [8.49, 9.99, 0.72], "O66": [7.19, 4.47, 8.69], "O67": [1.08, 1.37, 10.55], "O69": [9.48, 3.69, 10.34], "O70": [10.18, 0.32, 3.39], "O71": [5.77, 4.43, 6.22], "O72": [2.3, 6.19, 10.61], "O73": [7.21, 7.67, 2.32], "O74": [0.45, 7.95, 11.09], "O75": [5.58, 1.55, 6.85], "O76": [7.16, 2.23, 3.05], "O77": [8.11, 10.5, 7.61], "O79": [4.32, 9.33, 3.36], "O80": [2.77, 8.71, 6.7], "O81": [4.18, 3.07, 8.48], "O82": [4.1, 5.84, 1.78], "O84": [1.56, 6.46, 2.48], "O85": [7.61, 9.1, 5.29], "O86": [3.47, 5.49, 4.53], "O87": [0.39, 9.88, 5.57], "O88": [4.06, 1.48, 10.31], "O89": [6.26, 7.7, 8.27], "O93": [4.47, 5.11, 9.85], "O94": [9.76, 8.4, 3.0], "O95": [8.51, 8.4, 9.27], "O97": [5.14, 9.67, 6.3], "O98": [4.94, 1.07, 4.03], "O100": [3.41, 0.87, 1.85], "O101": [6.85, 6.07, 0.06], "O103": [1.87, 1.86, 3.53], "O104": [3.45, 8.49, 0.74], "O106": [2.48, 0.31, 5.15], "O108": [9.49, 6.17, 1.42], "O110": [6.35, 5.11, 3.61], "O111": [9.44, 3.99, 3.44], "S112": [3.26, 8.25, 3.24]}}]}